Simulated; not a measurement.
{"formula": "ScZn2Sn", "space_group": "P4/mmm", "property": "vacancy", "of": {"defect": "Zn vacancy", "charge": 0}, "method": {"name": "r²SCAN supercell, relaxed in a fixed cell", "program": "dft", "known_error": "In 25 pure metals the vacancy's energy was 0.3 eV from the measured one on average and up to 1.1 eV off; no alloy or metallic compound was checked, and of magnetic compounds only two oxides, whose O vacancies were 0.3 and 0.9 eV too high."}, "notes": ["It is in a supercell of 48 atoms that repeats every 10.2 Å.", "In the compound the chemical potential of Zn is at most its element's, and wherever it is lower, the vacancy costs less by as much.", "The values leave out spin–orbit coupling.", "The remaining notes are on the crystal's structure and ground state.", "r²SCAN puts grey tin, the reference for Sn, about 0.1 eV per atom too far below white tin, the metal (against the real difference in Mehl et al., arXiv:2010.07168). So a metal's formation energy can be about 0.1 eV too high for each Sn atom, as our fit to measured intermetallics also finds, with a wide scatter. That changes its energy above the hull only where elemental Sn is a competing phase."], "values": {"formation_energy_with_its_atom_put_in_its_element_eV": 0.79, "the_same_with_no_atom_moved_eV": 0.87, "element_as": "hcp Zn (space group P6_3/mmc)", "change_of_net_moment_muB": 0.0}, "structure": {"cell": {"a": 4.158, "c": 4.221}, "sites": [["Sc", "1a", 0, 0, 0], ["Zn", "2e", 0, 0.5, 0.5], ["Sn", "1c", 0.5, 0.5, 0]], "relaxed_in": "r²SCAN", "starting_structure": "a calculated one, made by putting other elements into a structure from the Materials Project or the Crystallography Open Database and relaxing it with the learned potential PET-OMat"}, "ground_state": {"method": "r²SCAN", "program": "dft", "energy_above_hull_meV_per_atom": 13, "magnetic_order": "none"}, "notes_on_the_results": {"notes": ["Relaxing moves the nearest atoms: 4 Zn by 0.03 Å outwards; 4 Sc by 0.01 Å inwards; 4 Sn by 0.08 Å inwards.", "A learned potential (PET-OMat) gave DFT its first guess, and found no other low minimum by pushing the atoms around this vacancy."]}, "run_times": {"this_property": ["The learned potential PET-OMat, relaxations of a supercell with a vacancy (47 atoms, 1 defect position): 19 s on 16 vCPUs (AMD EPYC).", "r²SCAN relaxation in a fixed cell, 2 runs (3×3×3 k-mesh, 4 steps): 31 s (47 atoms) and 31 s (48 atoms) on 16 vCPUs (AMD EPYC).", "r²SCAN single point, 4 runs (47 atoms): from 24 s (3×3×3 k-mesh) to 2.1 min (180 k-points) on 16 vCPUs, summing to 4.3 min.", "r²SCAN single point, 2 runs (4 atoms): 8 s (324 k-points) and 34 s (2,160 k-points) on 4 vCPUs (AMD EPYC).", "Together these used 94 vCPU-minutes.", "Its runs, timed or not, include those on the perfect crystal, but not any shared ones behind its element's energy."]}}